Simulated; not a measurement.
{"formula": "InGaP2", "space_group": "P-4m2", "property": "Pockels effect", "method": {"name": "r²SCAN perturbation theory for χ⁽²⁾, the Raman tensors, the Born charges and the vibrations at Γ, in a clamped cell at 0 K and at low optical frequency", "program": "The DFT code, with our own scripts for combining those by Veithen, Gonze and Ghosez's formula", "known_error": "In our tests on three crystals whose gaps in r²SCAN are under 1.5 eV, CdSe's r was 0.9 times the measured one, GaAs's 1.4 times, and CuCl's had the wrong sign."}, "notes": ["r is in Voigt's notation, with x, y and z along a, b and c. Symmetry gives the entries that aren't listed, and all change sign in the inverted crystal.", "Each largest value is over all polarisations of the light and directions of the field. The field's sense, which isn't given, is the one that makes r positive, and its parts' signs follow that.", "A field E changes the refractive index n by −n³rE/2.", "The remaining notes are on the crystal's structure and ground state.", "The gap in r²SCAN is typically 20 to 30% too narrow, by our tests."], "caution": "The crystal's structure or ground state is in some doubt; see the notes after the results.", "values": {"largest_r_pm_per_V": 2.13, "largest_n3r_pm_per_V": 64.0, "largest_n3r_over_the_permittivity_along_the_field_pm_per_V": 5.21, "of_the_largest_r": {"light_polarised": "at θ = 54° from z and φ = 0° from x", "field": "at θ = 57° from z and φ = 0° from x", "electrons_part_pm_per_V": 2.85, "ions_part_pm_per_V": -0.71, "clamped_permittivity_along_the_field": 12.3, "vibrations_that_give_most": [{"frequency_cm-1": 320, "part_pm_per_V": -0.51, "kinetic_energy": "78% on P and 14% on In"}, {"frequency_cm-1": 330, "part_pm_per_V": -0.23, "kinetic_energy": "72% on P and 21% on Ga"}]}, "r_pm_per_V": {"r51": 1.87, "r13": 1.79}, "electrons_parts_pm_per_V": {"r51": 2.46, "r13": 2.48}, "ions_parts_pm_per_V": {"r51": -0.58, "r13": -0.69}, "refractive_indices_for_light_polarised": {"across c": 3.103, "along c": 3.118}}, "structure": {"cell": {"a": 4.002, "c": 5.718}, "sites": [["In", "1a", 0, 0, 0], ["Ga", "1c", 0.5, 0.5, 0.5], ["P", "2g", 0, 0.5, 0.2714]], "relaxed_in": "r²SCAN", "starting_structure": "an ordered model of a disordered alloy, made by putting other elements into a structure from the Materials Project or the Crystallography Open Database and relaxing it with the learned potential PET-OMat"}, "ground_state": {"method": "r²SCAN", "program": "dft", "energy_above_hull_meV_per_atom": 29, "magnetic_order": "none"}, "notes_on_the_results": {"notes": ["The electrons' response keeps r²SCAN's own gap, which is about 1.4 eV on its k-mesh, though a mesh can miss the band edges. The cell is clamped, as above its acoustic resonances, so the part that a piezoelectric strain adds is left out.", "The product n³r is largest for about the same light and field as r.", "The ratio of n³r to the clamped permittivity along the field is largest for about the same light and field as r.", "The remaining notes are on the crystal's structure and ground state.", "Another structure of this formula, one from Alexandria in space group I-42d, lies 17 meV per atom below the crystal."]}, "run_times": {"this_property": ["r²SCAN DFPT Raman tensors and χ⁽²⁾ with their ground state (4 atoms, 144 k-points, 1,690-point k-mesh for the density and further k-points of its own for the field's response): 97 s on 16 vCPUs (AMD EPYC).", "r²SCAN DFPT Γ-point phonons, permittivity and Born charges with their ground state (4 atoms, 256 k-points, 864-point k-mesh for the density and further k-points of its own for the field's response): 58 s on 4 vCPUs (Intel Xeon 6975P-C).", "Together these used 30 vCPU-minutes."]}}